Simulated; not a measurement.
{"formula": "SnNbSe2", "space_group": "P-6m2", "property": "Mössbauer parameters", "of": {"nucleus": "119Sn"}, "method": {"name": "r²SCAN", "program": "dft", "known_error": "In our tests its isomer shifts missed 27 measured ones by 0.12 mm/s on average, and its splittings were typically a quarter off, and too large for tin(II)."}, "notes": ["The parameters are for atoms at rest. Velocities are for the γ ray of 23.87 keV. The splitting has the sign of eQVzz, for the excited level's tabulated quadrupole moment Q of −132 mb (Stone, IAEA, INDC(NDS)-0833, 2021).", "The isomer shift is against CaSnO₃ or SnO₂, from the density at the nucleus by a straight line that is fitted to the measured shifts of 27 sites. How well it ranks similar crystals hasn't been tested.", "Spin–orbit coupling is left out, which can move the gradients at and beside Sn. In our tests it moved some heavy elements' by next to nothing, and Bi's in Bi₂Se₃ by over half."], "structure": {"cell": {"a": 3.453, "c": 9.203}, "sites": [["Sn", "1a", 0, 0, 0], ["Nb", "1d", "1/3", "2/3", 0.5], ["Se", "2g", 0, 0, 0.3198]], "relaxed_in": "r²SCAN", "starting_structure": "a calculated one, made by putting other elements into a structure from the Materials Project or the Crystallography Open Database and relaxing it with the learned potential PET-OMat"}, "values": {"sites": {"Sn": {"isomer_shift_mm_per_s": 3.12, "quadrupole_splitting_mm_per_s": -1.11, "Vzz_1e21_V_per_m2": 13.3, "asymmetry": 0, "Vzz_axis": "along c (towards a neighbouring Se)"}}}, "ground_state": {"method": "r²SCAN", "program": "dft", "energy_above_hull_meV_per_atom": 24, "magnetic_order": "none"}, "notes_on_the_results": {"notes": ["By Löwdin's projections, Sn's valence shell holds 1.75 s and 2.09 p electrons, of which the p orbital along the axis of Vzz holds 0.57 electrons, and the two across it 0.76 each on average. These counts move charge from anions to cations, so they compare only between sites with like neighbours, and to about 0.03 electron. In our tests an imbalance of under 0.2 electron followed the gradient poorly. In a few test crystals an s electron was worth about +3.6 mm/s of shift, and a p electron −0.4."]}, "run_times": {"this_property": ["r²SCAN single point with electric field gradients (4 atoms, 12,288 k-points): 13 s on 16 vCPUs (AMD EPYC).", "r²SCAN single point with electric field gradients (4 atoms, 5,184 k-points): 51 s on 4 vCPUs (Intel Xeon).", "r²SCAN single point (4 atoms, 2,888 k-points): 44 s on 4 vCPUs (Intel Xeon).", "Together these used 9.8 vCPU-minutes."]}}